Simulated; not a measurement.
{"formula": "TeSe5", "space_group": "C2", "property": "doping limits", "method": {"name": "r²SCAN+rVV10 supercells of the charged native defects, at one k-point, corrected for their size, and set against HSE06's band edges", "program": "VASP 6.6.1, with our DFT code for the band edges and the permittivity, and pydefect 0.10.1 for the correction", "known_error": "Where two crystals' limits differed by 0.75 eV or more, the one with the lower value had reached the higher measured carrier density in 26 of 26 p-type pairs, mostly against three oxides, and 36 of 47 n-type ones, and in wide gaps the limits can be too hopeful by 0.7 eV or more."}, "notes": ["A limit is the Fermi level at which the first of these native defects costs nothing, and says nothing of whether a dopant dissolves or is shallow.", "The remaining notes are on the crystal's structure and ground state.", "Without spin–orbit coupling, a narrow gap in r²SCAN+rVV10 of a compound of Sb, Te, Hg or Tl can be too wide as well as too narrow."], "caution": "Some of these results are doubtful; see the notes after them.", "values": {"host_band_gap_eV": 1.38, "p_type_limit_above_valence_band_eV": -0.31, "n_type_limit_below_conduction_band_eV": null, "growth_for_these_limits": "the only one that competing phases leave"}, "structure": {"cell": {"a": 7.542, "b": 4.278, "c": 10.382, "beta": 90.66}, "sites": [["Te", "2a", 0, 0, 0], ["Se", "2b", 0, 0.9516, 0.5], ["Se", "4c", 0.1146, 0.6126, 0.3391], ["Se", "4c", 0.1149, 0.6164, 0.824]], "relaxed_in": "r²SCAN+rVV10", "starting_structure": "a calculated one, made by putting other elements into a structure from the Materials Project or the Crystallography Open Database and relaxing it with the learned potential PET-OMat"}, "ground_state": {"method": "r²SCAN+rVV10", "program": "our DFT code", "energy_above_hull_meV_per_atom": 1, "magnetic_order": "none"}, "notes_on_the_results": {"notes": ["The limits are from vacancies of Te and Se; interstitial Te and Se; the antisites Te on Se and Se on Te. Of the sites of Se, only three were calculated. Net charges are in brackets, with any spin. The elements' usual charges are no guide here, so each is taken with its electrons paired at growing charges of both signs, up to one that is too great for it, and beyond 4 only as far as its ions' full charges lead. Unpaired electrons are tried where one of those states has a level for them. A listed state needn't be the defect's stable one anywhere in the gap, and at a high charge may include carriers that the host traps beside it. A defect that rebuilds its bonds in a way that wasn't calculated may cost less, which would make a limit too hopeful. The supercell has 48 atoms, and its images lie 11.4 Å apart. There, at one mean-value k-point, away from Γ, VASP relaxed 124 defect structures with PBEsol, and then, with r²SCAN+rVV10, each defect's best at each charge that it held. A relaxation stops, often at its first step in the second functional, once it is predicted to gain under 4 meV more in the first or 8 meV in the second, and that gain is counted. One that runs out of steps may have up to 50 meV left. The size correction (after Kumagai and Oba) uses a static permittivity of 12.1 to 19.0 by axis.", "Aligned by the mean electrostatic potential, HSE06's valence-band top lies 0.20 eV below r²SCAN+rVV10's, and its conduction-band bottom 0.27 eV above r²SCAN+rVV10's, whose gap is 0.90 eV with the supercell's settings. These values leave out spin–orbit coupling, which narrows the ground state's gap by 0.03 eV. The chemical potentials are bounded by the crystal's competing phases, calculated in our DFT code with r²SCAN+rVV10 at 0 K. Any lower form of its own formula is ignored. These energies put the crystal 1 meV per atom above its competing phases of other formulas, which is within the functional's error, so it is taken as level with them, which narrows the chemical potentials' range or fixes them.", "p-type limit: −0.31 eV, counted from the valence-band top into the gap, and so inside the band. Only with the Fermi level there would the Se vacancy (2+) cost nothing. This is with chemical potentials, counted from the elements at 0 K, of −0.04 eV for Te and 0.00 eV for Se, in equilibrium with elemental Se and solid TeSe₂ from the Materials Project.", "In that growth, with the Fermi level at the valence-band top, the formation energies, in the order in which the donors would pin it, are 0.62 eV for the Se vacancy (2+), 1.15 eV for the Te vacancy (2+), 2.35 eV for interstitial Te (4+), 1.97 eV for interstitial Te (3+, spin 1/2), 1.33 eV for interstitial Se (2+), 1.45 eV for interstitial Te (2+), 1.15 eV for the Te vacancy (+, spin 1/2), 1.19 eV for the Se vacancy (+, spin 1/2), 1.34 eV for interstitial Te (+, spin 1/2) and 1.42 eV for interstitial Se (+, spin 1/2). Where a defect costs more at a greater charge, by these energies it never takes that charge with the Fermi level in the gap. Around the Se vacancy (2+), its 2 nearest Se (at first 2.38 to 2.41 Å away) move about 0.8 Å outwards, and two Se have formed a bond of 2.43 Å.", "n-type limit: not settled, since the whole cell rearranged around the Te vacancy (4−), the Te vacancy (6−), interstitial Te (4−), interstitial Se (4−) and one form of Te on Se (4−), which might pin first. The structures that did settle put it at 0.19 eV or more, counted from the conduction-band bottom into the gap. With the Fermi level at that value, the Se vacancy (2−) costs nothing. This is in the same growth.", "In that growth, with the Fermi level at the conduction-band bottom, the formation energies, in the order in which the acceptors would pin it, are −0.39 eV for the Se vacancy (2−), −0.37 eV for the Te vacancy (2−), −0.18 eV for the Se vacancy (4−), 0.05 eV for Se on Te (2−), 0.09 eV for Te on Se (2−), 0.38 eV for Se on Te (4−), 0.15 eV for Te on Se (−, spin 1/2), 0.68 eV for Te on Se (4−), 1.12 eV for Se on Te (5−, spin 1/2), 0.75 eV for Te on Se (3−, spin 1/2), 0.26 eV for the Se vacancy (−, spin 1/2), 0.39 eV for Se on Te (−, spin 1/2), 0.49 eV for the Te vacancy (−, spin 1/2), 1.91 eV for interstitial Se (2−) and 1.96 eV for interstitial Se (−, spin 1/2). Where a defect costs more at a greater charge, by these energies it never takes that charge with the Fermi level in the gap. For interstitial Te (2−), a lower form of interstitial Se (2−), Se on Te (6−) and Se on Te (8−) there is only a rough estimate from PBEsol, by which each would pin the Fermi level later. Around the Se vacancy (2−), one Te atom nearby moves 1.6 Å towards the site, and then has 2 Se at 2.66 to 2.94 Å and 1 Te at 2.96 Å.", "The Te vacancy (4+), the Te vacancy (3+), the Se vacancy (4+), the Se vacancy (3+), interstitial Te (6+), interstitial Te (5+), interstitial Se (4+), interstitial Se (3+), Te on Se (2+), Te on Se (+), Se on Te (2+) and Se on Te (+) are left out, since each doesn't hold that charge here, and takes electrons from the valence band or from distant atoms. The Te vacancy (3−) and Se on Te (3−) are left out, since each doesn't hold that charge here, and gives electrons to the conduction band or to distant atoms. Whether a defect holds a charge was tested only in PBEsol or r²SCAN, so a state that is left out might be held with the Fermi level between r²SCAN's band edge and HSE06's. The p-type limit lies beyond r²SCAN's own band edge, so such a state could pin the Fermi level sooner. A hole or an electron in a wide orbital that is made of a band's own states is taken to move with that band's edge from r²SCAN to HSE06. The formation energies above include that change, which is 0.20 eV for the Se vacancy (+, spin 1/2), 0.41 eV for interstitial Te (4+), 0.20 eV for interstitial Te (3+, spin 1/2), 0.20 eV for the Te vacancy (−, spin 1/2), 0.27 eV for interstitial Se (−, spin 1/2), 0.27 eV for Te on Se (3−, spin 1/2) and 0.27 eV for Se on Te (−, spin 1/2).", "The remaining notes are on the crystal's structure and ground state.", "The crystal's relaxation began in space group P1 with 6 atoms in the primitive cell, and ended within 0.03 Å of the higher symmetry of space group C2."]}, "run_times": {"this_property": ["Our DFT code, r²SCAN single point, 2 runs (6 atoms): 14 s (60 k-points) and 28 s (252 k-points) on 4 vCPUs (Intel Xeon).", "Our DFT code, r²SCAN single point with band energies, 5 runs (6 atoms): from 8 s (60 k-points, bands at 15 k-points) to 53 s (60 k-points, bands at 166 k-points) on 4 vCPUs, summing to 2.1 min.", "Our DFT code, HSE06 single point with band energies (6 atoms, 96 k-points, bands at 7 k-points): 2.3 min on 16 vCPUs (Intel Xeon).", "Our DFT code, r²SCAN DFPT Γ-point phonons, permittivity and Born charges with their ground state (6 atoms, 168 k-points, 1,014-point k-mesh for the density and further k-points of its own for the field's response): 5.0 min on 16 vCPUs (Intel Xeon).", "pydefect, finite-size charge corrections, 151 runs: 2 to 3 s each on 4 vCPUs, summing to 5.3 min.", "Its runs, timed or not, include those on the perfect crystal, and any on an element, but not those behind its hull of competing phases."]}}